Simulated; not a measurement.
{"formula": "BaSe3", "space_group": "P-42_1m", "property": "vacancy", "of": {"defect": "Se vacancy", "site": ["Se", "2c", 0, 0.5, 0.1713], "charge": 0}, "method": {"name": "r²SCAN+rVV10 supercell, relaxed in a fixed cell", "program": "dft", "known_error": "In 25 pure metals the vacancy's energy was 0.3 eV from the measured one on average and up to 1.1 eV off, and five vacancies other than O's in compounds with a gap were 0.2 to 1.1 eV too low; no alloy or metallic compound was checked, and of magnetic compounds only two oxides, whose O vacancies were 0.3 and 0.9 eV too high."}, "notes": ["It is in a supercell of 64 atoms that repeats every 13.3 Å.", "In the compound the chemical potential of Se is at most its element's, and wherever it is lower, the vacancy costs less by as much.", "Only the neutral defect was calculated, though in a crystal with a gap a charged one may cost less.", "An element's sites are numbered in the order in which the structure lists them.", "The remaining notes are on the crystal's structure and ground state.", "The gap in r²SCAN+rVV10 is typically 20 to 30% too narrow, by our tests."], "caution": "The crystal's structure or ground state is in some doubt; see the notes after the results.", "structure": {"cell": {"a": 7.297, "c": 4.233}, "sites": [["Ba", "2a", 0, 0, 0], ["Se", "2c", 0, 0.5, 0.1713], ["Se", "4e", 0.1917, 0.6917, 0.4848]], "relaxed_in": "r²SCAN+rVV10", "starting_structure": "a measured one from the Crystallography Open Database"}, "values": {"formation_energy_with_its_atom_put_in_its_element_eV": 0.95, "element_as": "trigonal Se (space group P3_121)", "change_of_net_moment_muB": 0.0}, "ground_state": {"method": "r²SCAN+rVV10", "program": "dft", "energy_above_hull_meV_per_atom": 0, "magnetic_order": "none"}, "notes_on_the_results": {"notes": ["Of the sites that DFT relaxed, the cheapest is Se1. With no atom moved, it would take 2.43 eV in a run without spin, and perhaps far less with spin.", "Relaxing moves the nearest atoms: 2 Se by 0.68 Å inwards. The only distance that shortens by 0.4 Å or more, to under 3.6 Å, is Se–Se, from 3.96 to 2.43 Å.", "The crystal's gap in r²SCAN+rVV10 is 1.32 eV, and the vacancy leaves no level deep in it, and no free electrons or holes. Its filled levels lie up to about 0.1 eV above the valence band.", "A learned potential (PET-OMat) gave DFT its first guesses, and found no other low minimum by pushing the atoms around this vacancy. From the undistorted crystal, DFT reached the same energy. Also relaxed: Se2, at the same energy (its largest move is Se's 0.21 Å).", "The remaining notes are on the crystal's structure and ground state.", "Learned potentials relaxed some other structures of this formula and put them higher, and DFT didn't calculate them, so one may still be lower."]}, "run_times": {"this_property": ["The learned potential PET-OMat, relaxations of a supercell with a vacancy (63 atoms, 2 defect positions): 24 s on 16 vCPUs (Intel Xeon).", "r²SCAN+rVV10 relaxation in a fixed cell, 5 runs (4 k-points): from 28 s (64 atoms, 5 steps) to 45 s (63 atoms, 7 steps) on 16 vCPUs (AMD EPYC), summing to 3.1 min.", "r²SCAN+rVV10 single point, 12 runs (63 atoms): from 19 s (4 k-points) to 49 s (4 k-points, spin-polarised) on 16 vCPUs, summing to 6.9 min.", "r²SCAN+rVV10 single point, 2 runs (8 atoms): 8 s (64 k-points) and 8 s (32 k-points) on 4 vCPUs (AMD EPYC).", "Together these used 2.8 vCPU-hours.", "Its runs, timed or not, include those on the perfect crystal, but not any shared ones behind its element's energy."]}}